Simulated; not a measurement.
{"formula": "InSb2Se4Br", "space_group": "C2/m", "property": "relaxed structure and ground state", "method": {"name": "optB86b-vdW", "program": "VASP 6.6.1", "in_general": "The crystal is relaxed with density functional theory in VASP, a plane-wave PAW code, using optB86b-vdW, a nonlocal van der Waals functional, with spin. DFT starts from a learned potential's guess (PET-MAD or PET-OMat) where that lies near the starting structure, and from the starting structure too where the guess goes far. A few collinear magnetic orders are tried wherever a moment survives, and the relaxation keeps the starting symmetry unless such an order lowers it. All this is at 0 K, for perfectly ordered crystals, without zero-point energy, spin–orbit coupling or a Hubbard U. VASP gives the energies, forces and stresses, and our own optimiser moves the atoms and the cell, with the stress corrected for the finite cutoff."}, "values": {"volume_Å3_per_atom": 27.63, "density_g_per_cm3": 5.67, "formation_energy_eV_per_atom": -0.42, "band_gap_eV": 0.95, "least_direct_gap_eV": 1.05, "magnetic_order": "none"}, "structure": {"cell": {"a": 20.876, "b": 4.033, "c": 11.97, "beta": 118.66}, "sites": [["In", "4i", 0.162, 0, 0.436], ["Sb", "4i", 0.2042, 0, 0.0966], ["Sb", "4i", 0.4513, 0, 0.224], ["Se", "4i", 0.037, 0, 0.2106], ["Se", "4i", 0.1781, 0, 0.8563], ["Se", "4i", 0.2859, 0, 0.6573], ["Se", "4i", 0.4017, 0, 0.9738], ["Br", "4i", 0.398, 0, 0.4686]], "relaxed_in": "optB86b-vdW", "starting_structure": "a measured one from the Crystallography Open Database", "before_relaxation": {"space_group": "C2/m", "cell": {"a": 20.772, "b": 4.002, "c": 11.939, "beta": 118.14}, "sites": [["In", "4i", 0.1627, 0, 0.44], ["Sb", "4i", 0.2023, 0, 0.092], ["Sb", "4i", 0.4529, 0, 0.2226], ["Se", "4i", 0.0384, 0, 0.2147], ["Se", "4i", 0.1798, 0, 0.859], ["Se", "4i", 0.2879, 0, 0.6554], ["Se", "4i", 0.4028, 0, 0.9772], ["Br", "4i", 0.3956, 0, 0.4654]]}}, "measured": ["Measured at an unlisted temperature: a = 20.772 Å, b = 4.002 Å, c = 11.939 Å and β = 118.14° (Wang and Hwu, Chemistry of Materials, 2007; COD 4001461). The relaxed volume is 1.1% larger. In the measured cell, the relaxed fractional coordinates put every atom within 0.06 Å of its measured place."], "notes_on_the_results": {"notes": ["Relaxed InSb₂Se₄Br: space group C2/m, 16 atoms in the primitive cell, 27.63 Å³ per atom, 5.67 g/cm³", "Neighbours: In has 4 Se (1 at 2.67, 1 at 2.71 and 2 at 2.77 Å) and 2 Br at 2.88 Å [InSe₄Br₂ octahedron]. Sb1 has 5 Se (1 at 2.66, 2 at 2.81 and 2 at 3.01 Å) [SbSe₅ square pyramid; 2 more Se at 3.49 Å]. Sb2 has 5 Se (1 at 2.66, 2 at 2.75 and 2 at 3.13 Å). Se1 has 1 In at 2.71 Å and 2 Sb at 2.75 Å. Se2 has 5 Sb (1 at 2.66, 2 at 3.01 and 2 at 3.13 Å). Se3 has 3 In (1 at 2.67 and 2 at 2.77 Å). Se4 has 3 Sb (1 at 2.66 and 2 at 2.81 Å). Br has 2 In at 2.88 Å (89° apart). The shortest In–In distance is 3.81 Å.", "The strongest bonds, judged by their lengths, form layers, and the shortest contact between those is Se–Se at 3.38 Å.", "Formation energy: −0.420 eV per atom, from tetragonal In (space group I4/mmm), rhombohedral Sb (space group R-3m), trigonal Se (space group P3_121) and solid Br₂ (space group Cmce).", "Magnetism: no moments survive from a start with parallel spins.", "Band gap (optB86b-vdW): 0.95 eV, indirect, from a point near k = (0.41, 0, 0.11) to a point near k = (0.59, 0, −0.5). At their nearest, the two edges' k-points lie 0.27 Å⁻¹ apart. The least direct gap is 1.05 eV, at a point near k = (0.53, 0, −0.53). Here k is in the reciprocal axes of the conventional cell."]}, "run_times": {"this_calculation": ["VASP, optB86b-vdW single point (16 atoms, 15 k-points, spin-polarised, light settings): 97 s on 32 vCPUs (AMD EPYC).", "The learned potential PET-OMat, finite-difference Hessian to precondition DFT's relaxation, 2 runs (16 atoms): 10 s each on 4 vCPUs (AMD EPYC).", "VASP, optB86b-vdW relaxation, 2 runs (16 atoms): 4.4 min (60 k-points, 3 steps) and 4.6 min (15 k-points, 6 steps) on 32 vCPUs (Intel Xeon).", "VASP, optB86b-vdW single point with band energies (16 atoms, 24 k-points, bands at 163 k-points): 14 min on 32 vCPUs (Intel Xeon).", "Together these used 13 vCPU-hours."]}}